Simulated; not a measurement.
{"formula": "Ni2RhSe4", "space_group": "P-1", "property": "Bader charges", "method": {"name": "r²SCAN, with Bader's analysis of the density", "program": "our DFT code", "known_error": "In our tests on over 100 crystals, our DFT code's and VASP's mean charges of an element differed by 0.01 e in the median, and by about 0.3 e at most, in perchlorates, where our DFT code's match a calculation with all the electrons."}, "notes": ["A Bader charge is not an oxidation state: in a salt it's usually smaller, and in an alloy it also counts how the atoms share the space.", "Our own script averages the atoms' charges, and gives any maximum of the density on a bond between two like atoms of a non-metal or metalloid to those atoms.", "Electrons between the atoms, as in an electride, count as an atom's unless the density has a maximum there."], "caution": "The crystal's structure or ground state is in some doubt; see the notes after the results.", "structure": {"cell": {"a": 3.862, "b": 6.027, "c": 6.008, "alpha": 64.72, "beta": 85.35, "gamma": 77.42}, "sites": [["Ni", "2i", 0.3609, 0.4458, 0.3173], ["Rh", "1a", 0, 0, 0], ["Se", "2i", 0.0918, 0.7505, 0.4564], ["Se", "2i", 0.4117, 0.2548, 0.0374]], "relaxed_in": "r²SCAN", "starting_structure": "a calculated one from the Alexandria database"}, "values": {"mean_charges_e": {"Ni": 0.44, "Rh": 0.29, "Se": -0.3}, "mean_basin_volumes_Å3": {"Ni": 11.5, "Rh": 15.6, "Se": 21.2}}, "ground_state": {"method": "r²SCAN", "program": "our DFT code", "energy_above_hull_meV_per_atom": 28, "magnetic_order": "none"}, "notes_on_the_results": {"notes": ["The remaining notes are on the crystal's structure and ground state.", "Another structure of this formula, one built by analogy with a form of Ni₂RhS₄, in space group Imma, lies 27 meV per atom below the crystal."]}, "run_times": {"this_property": ["Our DFT code, r²SCAN single point with Bader charges (7 atoms, 728 k-points): 20 s on 16 vCPUs (Intel Xeon)."]}}